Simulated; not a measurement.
{"material": "amorphous Al₁O₁.₂₉N₀.₁₄ on 3C-SiC", "family": "amorphous insulators on silicon, germanium and other cubic channels", "design": {"channel": "3C-SiC", "host": "Al", "guest": null, "share": 0.2, "nitrogen": 0.1}, "what": "one periodic stack of amorphous Al₁O₁.₂₉N₀.₁₄ and 3C-SiC(001), with two interfaces", "formula": "Al42C60N8O71Si70", "method": "A stack is periodic, with two abrupt interfaces on 3C-SiC(001), and has no native oxide, interlayer, hydrogen or fixed charge. Both of the channel's faces end in Si. The insulator has just enough extra anions to take the electrons of the faces' cut bonds. The insulator was melted and quenched between the faces by the learned potential PET-MAD, with every mass set to 25 u, under restraints that keep the channel whole, its back bonds free of anions, the anions apart and the film unpolarised. Then r²SCAN relaxed it for up to about eight steps at one k-point, with the channel's inner planes held, and lined up the two sides by the potentials at their atoms. The insulator's edges are medians over 6 cells of the glass alone, which PET-MAD quenched and r²SCAN relaxed. They are from PBE0 with 1/ε∞ of exact exchange, in one snapshot of PET-MAD's zero-point and 300 K vibrations. The channel's edges are HSE06's at r²SCAN's lattice, with the valence edge raised as spin–orbit coupling raises r²SCAN's. The code is our DFT code, but for the channel's lattice and spin–orbit shift and the glass's ε∞, which are VASP's.", "check_against_measurements": {"summary": "This method failed its check, against internal photoemission from one group on 12 channels and photoemission from seven groups on silicon. Between channels, a change in the insulator's conduction edge over the channel's valence edge was 0.68 eV off (root mean square), where 0.5 was allowed and predicting no change gives 0.70. A change of insulator was 0.69 eV off for electrons, against 0.64, and 0.87 for holes, against 0.92. Without silica, both were about twice as far off as predicting no change. Against internal photoemission, the conduction edges of insulators other than silica lay 0.5 eV too low on silicon, on average, and 0.5 eV too high on germanium. Barriers for holes were 0.7 eV too high on average, and Al₂O₃'s and HfO₂'s on silicon 0.9 to 2.3 eV too high. Nine of the alloy channels weren't compared, SiGe among them. The channel's gap, which the barrier for electrons subtracts, is unchecked, as are the density, the permittivity and the bonds.", "properties": {}}, "caveats": ["The potential feels no long-range field, and it sets where the ions near the interface end up, and so the interface's dipole. Melting eight pairs again in r²SCAN moved their mean barriers by up to 0.7 eV, and the standard errors leave that out.", "A stack has a gap if r²SCAN gives it over 0.3 eV at its one k-point. The others are averaged in, and the mean is unsound if they are the majority.", "By our own rule, a cell is partly crystallised if its cations' strongest Bragg peak is over half a perfect crystal's. Glassy ones have 0.15 to 0.4 of it, and some lie between.", "The hybrid's gaps of these glasses can miss those of real films by about 2 eV either way. Silica's is 9.9 eV against a measured 8.9 (Afanas'ev and Stesmans, 2000)."], "this_stack": {"electron_barrier_ev": 1.676, "hole_barrier_ev": 2.579, "r2scan_gap_at_one_k_point_ev": 1.968}, "mean_of_all_stacks": {"electron_barrier_ev": 2.34, "hole_barrier_ev": 1.918, "percent_with_a_gap": 100.0}, "partly_crystallised": false, "strongest_bragg_peak_of_the_cations": 0.268, "mean_atom_of_the_channel_faces": {"bonds_to_insulator_anions": 2.0, "bonds_to_insulator_cations": 0.0, "bonds_along_the_face": 0.0, "share_with_under_four_bonds": 0.0}, "largest_force_left_ev_angstrom": 0.11, "quench_ps": 13.8, "structure_from_learned_potential": {"lattice_angstrom": [[8.708, 4.354, 0.0], [-4.354, 8.708, 0.0], [0.0, 0.0, 30.836]], "sites_fractional": [["Si", 0.0227, 0.0059, 0.4241], ["Si", 0.3175, 0.1034, 0.4186], ["Si", 0.2055, 0.4007, 0.4256], ["Si", 0.4909, 0.4962, 0.4244], ["Si", 0.3796, 0.7896, 0.4184], ["Si", 0.6614, 0.897, 0.4286], ["Si", 0.6032, 0.2034, 0.4218], ["Si", 0.8965, 0.3023, 0.4246], ["Si", 0.7932, 0.5982, 0.4239], ["Si", 0.0909, 0.6948, 0.4232], ["C", 0.2516, 0.2509, 0.3878], ["C", 0.3493, 0.9481, 0.3856], ["C", 0.4454, 0.6449, 0.3866], ["C", 0.5495, 0.3499, 0.3876], ["C", 0.6486, 0.0466, 0.3897], ["C", 0.7437, 0.7561, 0.3926], ["C", 0.8473, 0.4501, 0.3887], ["C", 0.9509, 0.1492, 0.3904], ["C", 0.0476, 0.8514, 0.3892], ["C", 0.1452, 0.547, 0.3886], ["Si", 0.1008, 0.2008, 0.3531], ["Si", 0.1973, 0.8995, 0.3518], ["Si", 0.2955, 0.5964, 0.3528], ["Si", 0.4005, 0.3018, 0.3526], ["Si", 0.5007, 0.9988, 0.3518], ["Si", 0.5964, 0.6996, 0.3535], ["Si", 0.6987, 0.3998, 0.353], ["Si", 0.8007, 0.0969, 0.354], ["Si", 0.8955, 0.8026, 0.3545], ["Si", 0.9981, 0.4989, 0.3532], ["C", 0.15, 0.05, 0.3177], ["C", 0.45, 0.15, 0.3177], ["C", 0.35, 0.45, 0.3177], ["C", 0.65, 0.55, 0.3177], ["C", 0.55, 0.85, 0.3177], ["C", 0.85, 0.95, 0.3177], ["C", 0.75, 0.25, 0.3177], ["C", 0.05, 0.35, 0.3177], ["C", 0.95, 0.65, 0.3177], ["C", 0.25, 0.75, 0.3177], ["Si", 0.0, 0.0, 0.2824], ["Si", 0.3, 0.1, 0.2824], ["Si", 0.2, 0.4, 0.2824], ["Si", 0.5, 0.5, 0.2824], ["Si", 0.4, 0.8, 0.2824], ["Si", 0.7, 0.9, 0.2824], ["Si", 0.6, 0.2, 0.2824], ["Si", 0.9, 0.3, 0.2824], ["Si", 0.8, 0.6, 0.2824], ["Si", 0.1, 0.7, 0.2824], ["C", 0.25, 0.25, 0.2471], ["C", 0.35, 0.95, 0.2471], ["C", 0.45, 0.65, 0.2471], ["C", 0.55, 0.35, 0.2471], ["C", 0.65, 0.05, 0.2471], ["C", 0.75, 0.75, 0.2471], ["C", 0.85, 0.45, 0.2471], ["C", 0.95, 0.15, 0.2471], ["C", 0.05, 0.85, 0.2471], ["C", 0.15, 0.55, 0.2471], ["Si", 0.1, 0.2, 0.2118], ["Si", 0.2, 0.9, 0.2118], ["Si", 0.3, 0.6, 0.2118], ["Si", 0.4, 0.3, 0.2118], ["Si", 0.5, 1.0, 0.2118], ["Si", 0.6, 0.7, 0.2118], ["Si", 0.7, 0.4, 0.2118], ["Si", 0.8, 0.1, 0.2118], ["Si", 0.9, 0.8, 0.2118], ["Si", 1.0, 0.5, 0.2118], ["C", 0.15, 0.05, 0.1765], ["C", 0.45, 0.15, 0.1765], ["C", 0.35, 0.45, 0.1765], ["C", 0.65, 0.55, 0.1765], ["C", 0.55, 0.85, 0.1765], ["C", 0.85, 0.95, 0.1765], ["C", 0.75, 0.25, 0.1765], ["C", 0.05, 0.35, 0.1765], ["C", 0.95, 0.65, 0.1765], ["C", 0.25, 0.75, 0.1765], ["Si", 0.0, 0.0, 0.1412], ["Si", 0.3, 0.1, 0.1412], ["Si", 0.2, 0.4, 0.1412], ["Si", 0.5, 0.5, 0.1412], ["Si", 0.4, 0.8, 0.1412], ["Si", 0.7, 0.9, 0.1412], ["Si", 0.6, 0.2, 0.1412], ["Si", 0.9, 0.3, 0.1412], ["Si", 0.8, 0.6, 0.1412], ["Si", 0.1, 0.7, 0.1412], ["C", 0.25, 0.25, 0.1059], ["C", 0.35, 0.95, 0.1059], ["C", 0.45, 0.65, 0.1059], ["C", 0.55, 0.35, 0.1059], ["C", 0.65, 0.05, 0.1059], ["C", 0.75, 0.75, 0.1059], ["C", 0.85, 0.45, 0.1059], ["C", 0.95, 0.15, 0.1059], ["C", 0.05, 0.85, 0.1059], ["C", 0.15, 0.55, 0.1059], ["Si", 0.0998, 0.2003, 0.071], ["Si", 0.1999, 0.9031, 0.0705], ["Si", 0.2977, 0.606, 0.0711], ["Si", 0.3997, 0.3041, 0.0704], ["Si", 0.5031, 0.0049, 0.0684], ["Si", 0.5993, 0.7039, 0.0711], ["Si", 0.6985, 0.3999, 0.0715], ["Si", 0.7955, 0.0985, 0.069], ["Si", 0.9001, 0.7987, 0.0705], ["Si", 0.0015, 0.4992, 0.0714], ["C", 0.1508, 0.0528, 0.0354], ["C", 0.4529, 0.1597, 0.0322], ["C", 0.3459, 0.4593, 0.0361], ["C", 0.6484, 0.5528, 0.0374], ["C", 0.5516, 0.8511, 0.0321], ["C", 0.846, 0.9448, 0.0333], ["C", 0.7449, 0.253, 0.0345], ["C", 0.0496, 0.3502, 0.0362], ["C", 0.9543, 0.6474, 0.0359], ["C", 0.2507, 0.7552, 0.034], ["Si", 0.999, 0.0002, 0.0013], ["Si", 0.2984, 0.1107, 0.9995], ["Si", 0.1965, 0.4048, 0.0015], ["Si", 0.4935, 0.5218, 0.0036], ["Si", 0.3938, 0.82, 0.9986], ["Si", 0.7104, 0.8656, 0.9951], ["Si", 0.5927, 0.2412, 0.9954], ["Si", 0.9002, 0.2955, 0.0017], ["Si", 0.8062, 0.582, 0.0036], ["Si", 0.1004, 0.7019, 0.9996], ["O", 0.321, 0.9655, 0.8622], ["Al", 0.9973, 0.1744, 0.9169], ["O", 0.3862, 0.4008, 0.5691], ["O", 0.8696, 0.1303, 0.6433], ["N", 0.3501, 0.4461, 0.4521], ["O", 0.9305, 0.791, 0.7881], ["Al", 0.1549, 0.3214, 0.6932], ["O", 0.8645, 0.415, 0.5166], ["O", 0.3957, 0.5211, 0.7998], ["O", 0.7699, 0.0324, 0.8016], ["O", 0.6878, 0.6503, 0.5497], ["N", 0.3436, 0.9661, 0.9685], ["Al", 0.3841, 0.671, 0.9113], ["Al", 0.1035, 0.1315, 0.7654], ["Al", 0.7882, 0.7966, 0.6808], ["N", 0.1653, 0.142, 0.6738], ["O", 0.8564, 0.5658, 0.8499], ["O", 0.6347, 0.1901, 0.9485], ["Al", 0.023, 0.4995, 0.6136], ["Al", 0.2232, 0.0569, 0.624], ["O", 0.4798, 0.4428, 0.6883], ["Al", 0.4184, 0.5072, 0.7421], ["O", 0.4807, 0.6782, 0.7234], ["Al", 0.216, 0.1077, 0.8468], ["O", 0.6482, 0.6763, 0.8009], ["O", 0.635, 0.4425, 0.7577], ["Al", 0.2824, 0.7762, 0.5058], ["Al", 0.9993, 0.0563, 0.6819], ["Al", 0.4971, 0.5486, 0.5641], ["N", 0.5158, 0.658, 0.616], ["Al", 0.7886, 0.2903, 0.6367], ["O", 0.8536, 0.1699, 0.5338], ["Al", 0.1768, 0.022, 0.506], ["O", 0.3749, 0.5246, 0.8805], ["O", 0.3384, 0.1665, 0.5951], ["O", 0.8437, 0.4393, 0.6074], ["O", 0.5393, 0.8981, 0.5626], ["O", 0.1494, 0.5512, 0.9762], ["O", 0.9088, 0.5322, 0.7568], ["Al", 0.4163, 0.7915, 0.59], ["O", 0.3751, 0.6807, 0.5435], ["N", 0.1519, 0.19, 0.5242], ["O", 0.0328, 0.6717, 0.5999], ["O", 0.5901, 0.4006, 0.8507], ["Al", 0.5447, 0.608, 0.671], ["O", 0.4944, 0.9217, 0.7881], ["O", 0.5027, 0.7454, 0.8705], ["O", 0.2746, 0.1054, 0.782], ["O", 0.7225, 0.8626, 0.6323], ["O", 0.6066, 0.2544, 0.6272], ["Al", 0.6934, 0.065, 0.9151], ["Al", 0.682, 0.7999, 0.5803], ["O", 0.7196, 0.8601, 0.7302], ["Al", 0.9519, 0.4203, 0.8516], ["O", 0.4459, 0.6631, 0.9701], ["O", 0.5657, 0.0681, 0.873], ["Al", 0.999, 0.2939, 0.5284], ["Al", 0.1116, 0.8234, 0.5869], ["Al", 0.8377, 0.6516, 0.8026], ["O", 0.7293, 0.6214, 0.6859], ["O", 0.6253, 0.4, 0.5509], ["Al", 0.4499, 0.095, 0.7655], ["Al", 0.2409, 0.2938, 0.5633], ["O", 0.0483, 0.8525, 0.9757], ["Al", 0.8539, 0.9301, 0.7656], ["O", 0.0557, 0.9908, 0.6022], ["Al", 0.8738, 0.1289, 0.833], ["N", 0.2392, 0.7458, 0.4501], ["Al", 0.8753, 0.9668, 0.6154], ["Al", 0.5786, 0.7856, 0.7596], ["O", 0.9417, 0.65, 0.4479], ["Al", 0.527, 0.5788, 0.8398], ["Al", 0.079, 0.4586, 0.7624], ["O", 0.7481, 0.3331, 0.6906], ["O", 0.9419, 0.8856, 0.6689], ["Al", 0.504, 0.2566, 0.5787], ["O", 0.8262, 0.9066, 0.5613], ["O", 0.2472, 0.2603, 0.9757], ["O", 0.1128, 0.454, 0.819], ["O", 0.2381, 0.7607, 0.9179], ["O", 0.0567, 0.2901, 0.7427], ["O", 0.9624, 0.9778, 0.4725], ["O", 0.0518, 0.12, 0.8208], ["Al", 0.8402, 0.0012, 0.5129], ["O", 0.5145, 0.8344, 0.4476], ["O", 0.2403, 0.4575, 0.7313], ["Al", 0.4873, 0.916, 0.8475], ["O", 0.5345, 0.3905, 0.9753], ["O", 0.1783, 0.0514, 0.446], ["O", 0.0468, 0.3474, 0.4496], ["O", 0.6448, 0.5494, 0.448], ["O", 0.0884, 0.3901, 0.5727], ["O", 0.3197, 0.2631, 0.8544], ["Al", 0.5003, 0.2355, 0.8557], ["Al", 0.6705, 0.338, 0.8019], ["N", 0.9507, 0.1491, 0.9733], ["O", 0.4594, 0.1416, 0.4472], ["O", 0.2763, 0.8769, 0.6117], ["O", 0.3506, 0.9526, 0.505], ["O", 0.8502, 0.1012, 0.8888], ["O", 0.7598, 0.7142, 0.9758], ["O", 0.6796, 0.9282, 0.9486], ["O", 0.5418, 0.2077, 0.8], ["O", 0.1386, 0.0733, 0.9019], ["O", 0.0176, 0.3331, 0.8944], ["Al", 0.7162, 0.2791, 0.5123], ["O", 0.8514, 0.4413, 0.977], ["Al", 0.5652, 0.2809, 0.6848], ["Al", 0.7725, 0.4819, 0.722], ["Al", 0.5236, 0.9968, 0.5133], ["O", 0.8405, 0.3035, 0.8193], ["O", 0.9777, 0.0334, 0.7382], ["O", 0.1355, 0.8513, 0.5306], ["Al", 0.2823, 0.4393, 0.8401], ["Al", 0.2457, 0.9355, 0.917], ["O", 0.0616, 0.4369, 0.6637], ["Al", 0.7774, 0.5009, 0.5573], ["N", 0.7438, 0.2518, 0.4531], ["O", 0.5698, 0.1633, 0.5317], ["O", 0.4938, 0.1522, 0.7145], ["O", 0.6894, 0.9581, 0.4813]]}, "structure_after_r2scan": {"lattice_angstrom": [[8.708, 4.354, 0.0], [-4.354, 8.708, 0.0], [0.0, 0.0, 30.836]], "sites_fractional": [["Si", 0.0277, 0.0041, 0.4243], ["Si", 0.3206, 0.1036, 0.4181], ["Si", 0.208, 0.4, 0.4255], ["Si", 0.4932, 0.4964, 0.4245], ["Si", 0.3826, 0.791, 0.4184], ["Si", 0.6666, 0.8952, 0.4278], ["Si", 0.6055, 0.2029, 0.4219], ["Si", 0.9, 0.3016, 0.4248], ["Si", 0.7955, 0.5977, 0.4237], ["Si", 0.0937, 0.6944, 0.4231], ["C", 0.2534, 0.2508, 0.3877], ["C", 0.3516, 0.9483, 0.3853], ["C", 0.4474, 0.6455, 0.3868], ["C", 0.5512, 0.3497, 0.3879], ["C", 0.6506, 0.046, 0.3897], ["C", 0.7461, 0.7552, 0.3921], ["C", 0.8493, 0.4493, 0.3889], ["C", 0.9533, 0.1473, 0.391], ["C", 0.05, 0.8508, 0.3892], ["C", 0.1469, 0.5465, 0.3886], ["Si", 0.1021, 0.2005, 0.3533], ["Si", 0.199, 0.8999, 0.3518], ["Si", 0.297, 0.5968, 0.353], ["Si", 0.4018, 0.302, 0.3527], ["Si", 0.5022, 0.9988, 0.3518], ["Si", 0.5974, 0.6999, 0.3535], ["Si", 0.7, 0.3998, 0.3532], ["Si", 0.8021, 0.097, 0.3542], ["Si", 0.8976, 0.8025, 0.3543], ["Si", 0.9993, 0.499, 0.3534], ["C", 0.15, 0.05, 0.3177], ["C", 0.45, 0.15, 0.3177], ["C", 0.35, 0.45, 0.3177], ["C", 0.65, 0.55, 0.3177], ["C", 0.55, 0.85, 0.3177], ["C", 0.85, 0.95, 0.3177], ["C", 0.75, 0.25, 0.3177], ["C", 0.05, 0.35, 0.3177], ["C", 0.95, 0.65, 0.3177], ["C", 0.25, 0.75, 0.3177], ["Si", 0.0, 0.0, 0.2824], ["Si", 0.3, 0.1, 0.2824], ["Si", 0.2, 0.4, 0.2824], ["Si", 0.5, 0.5, 0.2824], ["Si", 0.4, 0.8, 0.2824], ["Si", 0.7, 0.9, 0.2824], ["Si", 0.6, 0.2, 0.2824], ["Si", 0.9, 0.3, 0.2824], ["Si", 0.8, 0.6, 0.2824], ["Si", 0.1, 0.7, 0.2824], ["C", 0.25, 0.25, 0.2471], ["C", 0.35, 0.95, 0.2471], ["C", 0.45, 0.65, 0.2471], ["C", 0.55, 0.35, 0.2471], ["C", 0.65, 0.05, 0.2471], ["C", 0.75, 0.75, 0.2471], ["C", 0.85, 0.45, 0.2471], ["C", 0.95, 0.15, 0.2471], ["C", 0.05, 0.85, 0.2471], ["C", 0.15, 0.55, 0.2471], ["Si", 0.1, 0.2, 0.2118], ["Si", 0.2, 0.9, 0.2118], ["Si", 0.3, 0.6, 0.2118], ["Si", 0.4, 0.3, 0.2118], ["Si", 0.5, 1.0, 0.2118], ["Si", 0.6, 0.7, 0.2118], ["Si", 0.7, 0.4, 0.2118], ["Si", 0.8, 0.1, 0.2118], ["Si", 0.9, 0.8, 0.2118], ["Si", 1.0, 0.5, 0.2118], ["C", 0.15, 0.05, 0.1765], ["C", 0.45, 0.15, 0.1765], ["C", 0.35, 0.45, 0.1765], ["C", 0.65, 0.55, 0.1765], ["C", 0.55, 0.85, 0.1765], ["C", 0.85, 0.95, 0.1765], ["C", 0.75, 0.25, 0.1765], ["C", 0.05, 0.35, 0.1765], ["C", 0.95, 0.65, 0.1765], ["C", 0.25, 0.75, 0.1765], ["Si", 0.0, 0.0, 0.1412], ["Si", 0.3, 0.1, 0.1412], ["Si", 0.2, 0.4, 0.1412], ["Si", 0.5, 0.5, 0.1412], ["Si", 0.4, 0.8, 0.1412], ["Si", 0.7, 0.9, 0.1412], ["Si", 0.6, 0.2, 0.1412], ["Si", 0.9, 0.3, 0.1412], ["Si", 0.8, 0.6, 0.1412], ["Si", 0.1, 0.7, 0.1412], ["C", 0.25, 0.25, 0.1059], ["C", 0.35, 0.95, 0.1059], ["C", 0.45, 0.65, 0.1059], ["C", 0.55, 0.35, 0.1059], ["C", 0.65, 0.05, 0.1059], ["C", 0.75, 0.75, 0.1059], ["C", 0.85, 0.45, 0.1059], ["C", 0.95, 0.15, 0.1059], ["C", 0.05, 0.85, 0.1059], ["C", 0.15, 0.55, 0.1059], ["Si", 0.1001, 0.1996, 0.0708], ["Si", 0.2002, 0.9022, 0.0704], ["Si", 0.298, 0.6046, 0.0711], ["Si", 0.4005, 0.3029, 0.0702], ["Si", 0.5032, 0.0037, 0.0684], ["Si", 0.5999, 0.7026, 0.0711], ["Si", 0.6988, 0.3988, 0.0713], ["Si", 0.7961, 0.0979, 0.069], ["Si", 0.9003, 0.798, 0.0704], ["Si", 0.0019, 0.4984, 0.0712], ["C", 0.1512, 0.0517, 0.0355], ["C", 0.4543, 0.1581, 0.0322], ["C", 0.3467, 0.4578, 0.0363], ["C", 0.6492, 0.5514, 0.0375], ["C", 0.5522, 0.8493, 0.0326], ["C", 0.8464, 0.9441, 0.0336], ["C", 0.7457, 0.2515, 0.0344], ["C", 0.0501, 0.3492, 0.0362], ["C", 0.9544, 0.6464, 0.0361], ["C", 0.2512, 0.7533, 0.0343], ["Si", 0.9995, 0.9983, 0.0016], ["Si", 0.2996, 0.1086, 0.9998], ["Si", 0.1977, 0.4033, 0.0019], ["Si", 0.495, 0.5181, 0.0041], ["Si", 0.395, 0.8171, 0.9991], ["Si", 0.7106, 0.8648, 0.9961], ["Si", 0.5944, 0.2382, 0.9953], ["Si", 0.901, 0.2946, 0.0016], ["Si", 0.8066, 0.5817, 0.0038], ["Si", 0.101, 0.7, 1.0], ["O", 0.3322, 0.9571, 0.8632], ["Al", 0.0053, 0.1669, 0.9176], ["O", 0.3982, 0.3828, 0.5688], ["O", 0.8841, 0.1134, 0.6439], ["N", 0.3521, 0.447, 0.4521], ["O", 0.9439, 0.7761, 0.7876], ["Al", 0.1723, 0.3034, 0.6941], ["O", 0.8779, 0.4005, 0.518], ["O", 0.4084, 0.5094, 0.8009], ["O", 0.784, 0.0172, 0.8016], ["O", 0.7079, 0.6368, 0.5503], ["N", 0.3457, 0.9631, 0.9694], ["Al", 0.3898, 0.6632, 0.9119], ["Al", 0.117, 0.1157, 0.7659], ["Al", 0.7995, 0.7796, 0.6813], ["N", 0.1827, 0.1241, 0.6746], ["O", 0.8712, 0.555, 0.8504], ["O", 0.6383, 0.1895, 0.9479], ["Al", 0.0384, 0.4831, 0.6152], ["Al", 0.2394, 0.0401, 0.6245], ["O", 0.4939, 0.4259, 0.6886], ["Al", 0.435, 0.4911, 0.7432], ["O", 0.4943, 0.6628, 0.724], ["Al", 0.2262, 0.0977, 0.8475], ["O", 0.6605, 0.6629, 0.8019], ["O", 0.6447, 0.4288, 0.758], ["Al", 0.2915, 0.7622, 0.506], ["Al", 0.0165, 0.0385, 0.682], ["Al", 0.5061, 0.5311, 0.5645], ["N", 0.525, 0.6382, 0.6157], ["Al", 0.8029, 0.2729, 0.6375], ["O", 0.8615, 0.1567, 0.5344], ["Al", 0.1807, 0.0056, 0.5051], ["O", 0.3829, 0.5153, 0.8816], ["O", 0.3534, 0.1497, 0.5953], ["O", 0.8584, 0.4223, 0.6086], ["O", 0.5543, 0.8811, 0.5618], ["O", 0.1501, 0.5492, 0.9768], ["O", 0.921, 0.5155, 0.757], ["Al", 0.4314, 0.7754, 0.5896], ["O", 0.3881, 0.6656, 0.5429], ["N", 0.1585, 0.1715, 0.5265], ["O", 0.0492, 0.6553, 0.6019], ["O", 0.6014, 0.3903, 0.8516], ["Al", 0.555, 0.5917, 0.6711], ["O", 0.5063, 0.9082, 0.789], ["O", 0.5116, 0.7352, 0.8712], ["O", 0.2877, 0.0918, 0.783], ["O", 0.7353, 0.8444, 0.6323], ["O", 0.6208, 0.2375, 0.6276], ["Al", 0.7014, 0.0622, 0.9161], ["Al", 0.6988, 0.7869, 0.5795], ["O", 0.7315, 0.8445, 0.7306], ["Al", 0.9639, 0.4088, 0.8515], ["O", 0.4487, 0.659, 0.9707], ["O", 0.5762, 0.059, 0.8734], ["Al", 0.009, 0.2783, 0.5309], ["Al", 0.1272, 0.8064, 0.5879], ["Al", 0.8506, 0.6387, 0.8031], ["O", 0.7407, 0.6048, 0.686], ["O", 0.6383, 0.3864, 0.5522], ["Al", 0.4634, 0.0813, 0.7664], ["Al", 0.2529, 0.2756, 0.5637], ["O", 0.0491, 0.8503, 0.9764], ["Al", 0.8675, 0.9155, 0.7655], ["O", 0.0705, 0.9715, 0.6049], ["Al", 0.8847, 0.1159, 0.8333], ["N", 0.2421, 0.7466, 0.45], ["Al", 0.8889, 0.949, 0.6166], ["Al", 0.5905, 0.7714, 0.7605], ["O", 0.944, 0.6495, 0.4477], ["Al", 0.5376, 0.5682, 0.8411], ["Al", 0.0927, 0.443, 0.762], ["O", 0.7613, 0.3163, 0.6913], ["O", 0.9526, 0.8689, 0.6701], ["Al", 0.5175, 0.2401, 0.5791], ["O", 0.8418, 0.8946, 0.5617], ["O", 0.2483, 0.2586, 0.9763], ["O", 0.1245, 0.4409, 0.8188], ["O", 0.2445, 0.7537, 0.9186], ["O", 0.0711, 0.274, 0.7431], ["O", 0.977, 0.9703, 0.4741], ["O", 0.0628, 0.1076, 0.8211], ["Al", 0.8506, 0.9888, 0.5133], ["O", 0.5185, 0.8365, 0.4476], ["O", 0.257, 0.4397, 0.7324], ["Al", 0.4979, 0.9058, 0.8485], ["O", 0.535, 0.3872, 0.9757], ["O", 0.1839, 0.0505, 0.4459], ["O", 0.0516, 0.3454, 0.4491], ["O", 0.6476, 0.5501, 0.4478], ["O", 0.1032, 0.376, 0.5738], ["O", 0.3301, 0.253, 0.8551], ["Al", 0.5103, 0.2258, 0.8568], ["Al", 0.6807, 0.3268, 0.8027], ["N", 0.9513, 0.1469, 0.9736], ["O", 0.4611, 0.1414, 0.447], ["O", 0.2929, 0.861, 0.612], ["O", 0.3575, 0.9404, 0.5066], ["O", 0.8587, 0.093, 0.8892], ["O", 0.7603, 0.7141, 0.9764], ["O", 0.6794, 0.928, 0.9498], ["O", 0.5519, 0.1968, 0.801], ["O", 0.1455, 0.0646, 0.9022], ["O", 0.0288, 0.324, 0.8946], ["Al", 0.7265, 0.2669, 0.5125], ["O", 0.8515, 0.441, 0.9774], ["Al", 0.5789, 0.2641, 0.6852], ["Al", 0.784, 0.466, 0.7223], ["Al", 0.5321, 0.9822, 0.5129], ["O", 0.8503, 0.2908, 0.8199], ["O", 0.9935, 0.0168, 0.7384], ["O", 0.1444, 0.8342, 0.5317], ["Al", 0.2928, 0.4291, 0.8408], ["Al", 0.253, 0.9283, 0.9175], ["O", 0.077, 0.4191, 0.665], ["Al", 0.7919, 0.4859, 0.5586], ["N", 0.7472, 0.2493, 0.4531], ["O", 0.5811, 0.1482, 0.5319], ["O", 0.5096, 0.1347, 0.7152], ["O", 0.7013, 0.9486, 0.4808]]}, "definitions": "The barrier for holes is the channel's valence edge less the insulator's, and that for electrons is the insulator's conduction edge less the channel's. By our own rule, the glass's valence edge passes over one filled level for every 20 anions, which in oxides usually puts it 0.2 to 0.7 eV under the highest, and with nitrogen can put it further. Its conduction edge passes over up to as many empty levels that are spread over fewer than ten atoms.", "run_times": ["r²SCAN and HSE06 on the channel's crystal in our DFT code (8 atoms): 9 s on 16 vCPUs (AMD EPYC).", "melt, quench and vibrations of the glass with PET-MAD, 6 runs (124 atoms): 1,336 to 3,092 s each on 4 vCPUs (AMD EPYC, Intel Xeon).", "r²SCAN relaxation of the glass in our DFT code, 6 runs (124 atoms): 96 to 401 s each on 16 vCPUs (AMD EPYC, Intel Xeon).", "levels of the glass in our DFT code, once with HSE06 and twice with dielectric-dependent PBE0, 6 runs (124 atoms): 102 to 258 s each on 16 vCPUs (AMD EPYC, Intel Xeon).", "melt and quench of the insulator on the channel with PET-MAD, 10 runs (251 atoms): 717 to 2,773 s each on 16 vCPUs (AMD EPYC, Intel Xeon).", "r²SCAN relaxation of the stack in our DFT code, 10 runs (251 atoms): 54 to 214 s each on 16 vCPUs (AMD EPYC, Intel Xeon)."]}